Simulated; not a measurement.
{"formula": "C10H8O6Zn", "space_group": "C2/c", "property": "surface energy and band edges", "of": {"face": "(1 1 -1)", "termination": "O (out of CO), with half a plane of H at 0.37 Å, half a plane of H at 0.64 Å, H at 0.79 Å, H at 0.87 Å, C (out of CO) at 0.97 Å and C at 1.20 Å beneath it as cut"}, "method": {"name": "r²SCAN+rVV10 on a slab, with HSE06 for the band edges that are marked so", "program": "dft", "known_error": "In our tests on ten faces, ionisation energies were on average 0.4 eV off in HSE06 and 0.8 in r²SCAN, and up to 1.1 and 1.7 too low (MgO), and seven faces' affinities 0.3 and 0.4 eV off on average, and up to 0.9 and 1.2; the surface energy is untested."}, "notes": ["The cut isn't flat, but goes round some atoms.", "The cut breaks 2.1 Zn–O (2.00 Å) bonds per nm², for the two new faces together.", "The slab is bare and stoichiometric. A learned potential (PET-OMat) chose its cut and starting positions, from which r²SCAN+rVV10 relaxed it, with its middle held. A reconstruction may have been missed.", "The remaining notes are on the crystal's structure and ground state.", "The gap in r²SCAN+rVV10 is typically 20 to 30% too narrow, by our tests."], "caution": "Some of these results are doubtful; see the notes after them.", "structure": {"cell": {"a": 16.44, "b": 8.464, "c": 7.261, "beta": 97.66}, "sites": [["Zn", "4e", 0, 0.0859, 0.25], ["H", "8f", 0.0524, 0.3965, 0.018], ["H", "8f", 0.1393, 0.5078, 0.122], ["H", "8f", 0.1533, 0.3256, 0.0046], ["H", "8f", 0.24, 0.0989, 0.7852], ["C", "8f", 0.0965, 0.128, 0.5945], ["C", "8f", 0.1145, 0.3898, 0.0905], ["C", "8f", 0.1741, 0.1936, 0.5405], ["C", "8f", 0.178, 0.2791, 0.3752], ["C", "8f", 0.2461, 0.1662, 0.6613], ["O", "8f", 0.0278, 0.1641, 0.5037], ["O", "8f", 0.1024, 0.0375, 0.7337], ["O", "8f", 0.1077, 0.3055, 0.2583]], "relaxed_in": "r²SCAN+rVV10", "starting_structure": "a measured one from the Crystallography Open Database", "slab": {"atoms": 150, "thickness_A": 16.1, "surface_cell": {"a": 9.25, "b": 11.06, "gamma": 114.1}}}, "values": {"surface_energy_J_per_m2": 0.26, "ionisation_energy_eV": 6.43, "electron_affinity_eV": 3.82, "ionisation_energy_hse06_eV": 6.92, "electron_affinity_hse06_eV": 3.52, "gap_at_face_eV": 2.61, "tensile_surface_stress_averaged_over_directions_N_per_m": 0.1, "outer_atoms_move_out_from_slab_middle_A": {"O": -0.47}}, "ground_state": {"method": "r²SCAN+rVV10", "program": "dft", "energy_above_hull_meV_per_atom": 234, "magnetic_order": "none"}, "notes_on_the_results": {"notes": ["Relaxing moves O atoms by up to 1.5 Å, so the values are of a face that has rearranged, and may no longer end as it was cut."]}, "run_times": {"this_property": ["The learned potential PET-OMat, first guess at the structure, which DFT may not use (50 atoms): 21 s on 4 vCPUs (Intel Xeon).", "The learned potential PET-OMat, screening and relaxations of candidate slabs, 6 runs: from 9 s (at most 128 atoms) to 27 min (at most 200 atoms, 8 faces) on 16 vCPUs, summing to 52 min.", "r²SCAN+rVV10 relaxation in a fixed cell, 6 runs (cell with vacuum): from 38 s (150 atoms, 3 k-points, 10 steps) to 3.5 min (200 atoms, 4 k-points, 19 steps) on 16 vCPUs, summing to 10 min.", "r²SCAN+rVV10 single point, 12 runs: from 7 s (50 atoms, 30 k-points) to 2.1 min (250 atoms, 6 k-points, cell with vacuum) on 16 vCPUs, summing to 8.6 min.", "r²SCAN+rVV10 single point with band energies, 5 runs: from 5 s (50 atoms, 18 k-points, bands at 1 k-point) to 4.1 min (200 atoms, 6 k-points, bands at 14 k-points, cell with vacuum) on 16 vCPUs, summing to 7.6 min.", "HSE06 single point with band energies (50 atoms, 30 k-points, bands at 4 k-points): 45 s on 32 vCPUs (Intel Xeon).", "HSE06 single point, 3 runs (cell with vacuum): from 64 s (150 atoms, 2 k-points) to 5.0 min (150 atoms, 4 k-points) on 16 vCPUs, summing to 8.1 min.", "Together these used 24 vCPU-hours.", "These runs were for 3 cuts of its faces together."]}}